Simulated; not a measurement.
{"material": "amorphous Si₇₈Al₂₂ oxide", "family": "silicate, aluminate and oxynitride glasses", "design": {"Al": 22, "Mg": 0, "Sr": 0, "La": 0, "Y": 0, "Sc": 0, "Ta": 0, "Ti": 0, "nitrogen": 0}, "nominal_atomic_percent": {"Si": 26.99, "Al": 7.61, "O": 65.4}, "method": "A learned potential (a NEP fitted to r²SCAN) cooled 16 melts of about 399 atoms from 3980 K at 7 K/ps in LAMMPS. Anions were kept from pairing in the melts, and any percentage of N in the name is of the anions. The densities and neighbours are the potential's, at 300 K, over the 16 that stayed amorphous. The mean coordination counts the anions around a cation, which lie within 2.4 Å of Al and 2.1 Å of Si. The neighbours are counted in the same way. The rest are means over small cells, which the potential quenched faster. r²SCAN in the DFT code relaxed the atoms without spin, in a cell whose volume the potential had set, and HSE06 was run on the result. A gap lies between a cell's highest filled and lowest empty levels at Γ, so tail and defect states count. The formation energy is from the elements' crystals and O₂ and N₂ molecules, with no correction. The quench is many orders of magnitude faster than any real melt's, and the glass has no hydrogen or pores, so a deposited film may be denser or lighter. This composition may crystallise or unmix when it is really melted.", "check_against_measurements": {"summary": "This method's density was compared with 56 measurements on bulk silicate, aluminate and oxynitride glasses, of which 23 were new after the potential's last refit. It was 4% low on average and 11% low at worst, in the only glass with Ta, and a change between two glasses was off by 3.7% (root mean square). Only one glass had Ti, and every one with nitrogen also had Mg, Sr, Sc, Y or La. The number density is the same quantity over the known mean mass, so it has the same errors. No deposited film was compared, and nor was any gap, formation energy or coordination number.", "properties": {"density": {"bar": "met", "least_change_taken_as_resolved": "8%"}, "number density": {"bar": "met", "least_change_taken_as_resolved": "8%"}}}, "density_g_per_cm3": {"mean": 2.263, "standard_error": 0.011}, "atoms_per_nm3": {"mean": 67.823, "standard_error": 0.332}, "mean_coordination": {"mean": 4.013, "standard_error": 0.004}, "formation_energy_ev_per_atom": {"mean": -2.925, "standard_error": 0.005}, "r2scan_gap_ev": {"mean": 5.198, "standard_error": 0.097}, "hse06_gap_ev": {"mean": 6.301, "standard_error": 0.095}, "each_glass_density_g_per_cm3": [2.325, 2.26, 2.327, 2.21, 2.224, 2.22, 2.201, 2.255, 2.216, 2.31, 2.297, 2.287, 2.288, 2.306, 2.276, 2.211], "neighbours": {"Al": {"O": {"number": 4.056, "distance_angstrom": 1.789}}, "Si": {"O": {"number": 4.001, "distance_angstrom": 1.627}}}, "small_cells": {"asked": 6, "relaxed": 6, "with_hse06": 6, "whose_relaxation_ended_early": 0, "with_crystalline_order": 0}, "run_times": ["a learned potential's quench at 7 K/ps in LAMMPS, 4 melts to a run, 4 runs (399 to 401 atoms): 3,013 to 4,747 s each on 4 vCPUs (AMD EPYC).", "a learned potential's quench of 6 small cells in LAMMPS (81 atoms): 221 s on 4 vCPUs (AMD EPYC).", "r²SCAN relaxation, 6 runs (78 to 81 atoms): 23 to 43 s each on 16 vCPUs (AMD EPYC).", "r²SCAN single point, 6 runs (78 to 81 atoms): 6 to 9 s each on 16 vCPUs (AMD EPYC).", "HSE06 single point, 6 runs (78 to 81 atoms): 12 to 26 s each on 16 vCPUs (AMD EPYC)."]}